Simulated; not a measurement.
{"formula": "CsTl2MgCl5", "space_group": "Immm", "property": "refractive index and optical absorption", "method": {"name": "r²SCAN+rVV10 by independent particles, moved to HSE06's gap, without excitons, local fields, phonons or spin–orbit coupling", "program": "dft", "known_error": "In our tests on 54 crystals with direct gaps over 1.2 eV, it missed the refractive index measured below the gap by 3% on average, while Abbe numbers were about a quarter too high, and absorption near the edge was often only half the measured."}, "notes": ["If p, d or f levels of Tl form a band edge, spin–orbit coupling mixes them, which can shrink the spread between polarisations.", "The onsets share the error of HSE06's gap. In our tests on ten halides of Tl or Pb, HSE06 without spin–orbit coupling missed the measured gap by 0.3 eV on average, either way.", "In our tests on five halides of Tl or Pb, HSE06's gap with the coupling was 0.4 to 1.0 eV narrower than the measured one.", "Coordinates of k are in the reciprocal axes of the conventional cell.", "The remaining notes are on the crystal's structure and ground state.", "Without spin–orbit coupling, the gap in r²SCAN+rVV10 of a halide of Tl or Pb is typically about 10% too narrow.", "With spin–orbit coupling a gap in r²SCAN+rVV10 is usually too narrow, so it needn't be nearer the real one than the gap without."], "caution": "Some of these results are doubtful; see the notes after them.", "values": {"refractive_index_at_long_wavelengths": 1.84, "electronic_permittivity": 3.4, "refractive_index_at_589_nm": 1.89, "refractive_index_at_589_nm_by_polarisation": {"along a": 1.88, "along b": 1.86, "along c": 1.92}, "birefringence_at_long_wavelengths": 0.051, "birefringence_at_589_nm": 0.057, "abbe_number": 28, "onset_of_direct_absorption_at_1_per_μm_eV": 4.72, "onset_above_band_gap_eV": 0.03, "onset_of_direct_absorption_at_10_per_μm_eV": 5.43, "direct_absorption_at_589_nm_per_μm": 0, "efficiency_of_an_ideal_solar_cell_0.5_μm_thick_by_direct_absorption_percent": 0.0}, "structure": {"cell": {"a": 4.895, "b": 7.404, "c": 14.92}, "sites": [["Cs", "2a", 0, 0, 0], ["Tl", "4j", 0.5, 0, 0.291], ["Mg", "2c", 0.5, 0.5, 0], ["Cl", "2d", 0.5, 0, 0.5], ["Cl", "8l", 0, 0.2363, 0.3787]], "relaxed_in": "r²SCAN+rVV10", "starting_structure": "a calculated one from the Alexandria database"}, "ground_state": {"method": "r²SCAN+rVV10", "program": "dft", "energy_above_hull_meV_per_atom": 32, "magnetic_order": "none"}, "notes_on_the_results": {"notes": ["Every transition is moved up by 0.59 eV, which makes the least direct gap 4.69 eV, as in HSE06. That is also its band gap.", "The transition across r²SCAN+rVV10's least direct gap, at the zone-boundary point k = (0, 0, 1), is allowed: its Kane energy 2|p|²/m is 2.43 eV, as a mean over polarisations (0.00 along a, 0.00 along b and 7.3 along c).", "Some polarisation reaches 1 per μm at 4.69 eV, and at 5.32 eV all of them do, a spread of 0.63 eV. By axis, it is first reached at 5.32 eV along a, 5.20 eV along b and 4.69 eV along c.", "Up to 12 eV, the mean ε₂, smoothed by 0.1 eV, has peaks of 2.4 at 5.6 eV and 6.3 at 6.8 eV.", "Spin–orbit coupling, which is left out, narrows the least direct gap by 0.26 eV, and may move the onsets by as much."]}, "run_times": {"this_property": ["HSE06 single point with band energies (9 atoms, 32 k-points, bands at 3 k-points): 18 s on 16 vCPUs (Intel Xeon).", "r²SCAN+rVV10 single point with independent-particle optics (9 atoms, 64 k-points, 32-point k-mesh for the optics, 88 bands, k·p interpolation between the k-points): 1.9 min on 4 vCPUs (Intel Xeon).", "r²SCAN+rVV10 single point with independent-particle optics (9 atoms, 64 k-points, 1 k-point for the optics, 24 empty bands): 37 s on 4 vCPUs (Intel Xeon).", "Together these used 15 vCPU-minutes."]}}